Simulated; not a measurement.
{"formula": "Mn3RhPt12", "space_group": "P4/mmm", "property": "orbital make-up of the electronic states", "method": {"name": "r²SCAN, with Löwdin's projections of the states", "program": "our DFT code", "known_error": "In our tests on 61 crystals, our DFT code and VASP agreed within 0.05 eV on a centre and 1 point on a share nine times in ten, but another choice of orbitals often changes a share by 10 to 60% of itself, and typically moves a centre by 0.1 eV, or by 0.3 for an early metal's d and 0.7 for a metal's p."}, "notes": ["Our DFT code projects the states on free atoms' orbitals, made orthogonal by Löwdin's method, and our own script averages over energy, so counts and shares are approximate.", "A shell's centre is the mean energy of the middle 80% of its filled states, over all its element's atoms, and its marks are the means around their 10% and 90% points. Its count includes its share of the bonds, so a formally empty shell has one too.", "Energies are from the Fermi level, and states are counted down to −12 eV. A shell may have gaps between its marks, so its centre is a mean and needn't be a level. Weight in a distant band can pull a mark far out, and the centre too.", "Densities of states are of both spins, and are converged to about 5%, except beside narrow peaks and in dips. Those at the Fermi level are averaged over about 0.1 eV, so beside a steep edge they take in its tail.", "The rest of the states lies in shells that aren't named, such as most elements' outer s, or in no orbital, as between the atoms. Most metals' empty p shells aren't projected on, so their neighbours' counts and shares take in part of that weight.", "These states are calculated without spin–orbit coupling, which would split Pt 5d.", "The remaining notes are on the crystal's structure and ground state.", "The magnetic orders were compared without spin–orbit coupling, which is strong on Rh, and can change which is lowest.", "r²SCAN can give a metal moments that are too large, or that the real one lacks, and can choose the wrong order."], "caution": "The crystal's structure or ground state is in some doubt; see the notes after the results.", "structure": {"cell": {"a": 3.907, "c": 15.692}, "sites": [["Mn", "1a", 0, 0, 0], ["Mn", "2g", 0, 0, 0.249], ["Rh", "1b", 0, 0, 0.5], ["Pt", "1c", 0.5, 0.5, 0], ["Pt", "1d", 0.5, 0.5, 0.5], ["Pt", "2h", 0.5, 0.5, 0.2497], ["Pt", "4i", 0, 0.5, 0.1249], ["Pt", "4i", 0, 0.5, 0.3744]], "relaxed_in": "r²SCAN", "starting_structure": "a calculated one from the Alexandria database"}, "values": {"filled_shells": {"Mn 3d": {"electrons_per_atom": 5.5, "centre_eV": -2.88, "lower_mark_eV": -5.3, "upper_mark_eV": -0.9}, "Rh 4d": {"electrons_per_atom": 8.2, "centre_eV": -2.67, "lower_mark_eV": -5.8, "upper_mark_eV": -0.4}, "Pt 5d": {"electrons_per_atom": 9.0, "centre_eV": -3.5, "lower_mark_eV": -6.0, "upper_mark_eV": -0.9}}, "states_at_the_fermi_level_per_eV_per_atom": 0.84, "mean_states_per_eV_per_atom_in_ranges_from_the_fermi_level": {"−1.5 to 0 eV": 1.11, "−0.3 to 0 eV": 0.88, "0 to 0.3 eV": 0.82, "0 to 1.5 eV": 0.45}, "shares_at_the_fermi_level_percent": {"Pt 5d": 76, "Rh 4d": 11, "Mn 3d": 4, "the rest": 9}, "states_at_the_fermi_level_per_eV_per_atom_of_its_element": {"Mn 3d": 0.18, "Rh 4d": 1.46, "Pt 5d": 0.86}}, "ground_state": {"method": "r²SCAN", "program": "our DFT code", "energy_above_hull_meV_per_atom": 10, "magnetic_order": "ferrimagnetic", "kind_of_order_is_decided_in_this_method": false}, "notes_on_the_results": {"notes": ["Within 1.5 eV of the Fermi level the density of states, per eV and atom and averaged over about 0.1 eV, is highest (1.39) at −0.85 eV. Within 1.5 eV of the Fermi level it is lowest (0.17) at the upper end of that range.", "The remaining notes are on the crystal's structure and ground state.", "The magnetic order is undecided, since the lowest states are too close to rank with confidence.", "In its magnetic order, a distortion shifts atoms by up to 0.02 Å, which is averaged out in the structure that is given."]}, "run_times": {"this_property": ["Our DFT code, r²SCAN single point with density of states, 2 runs (32 atoms, 867-point k-mesh for the density of states, spin-polarised): 7.1 min (243 k-points) and 20 min (588 k-points) on 16 vCPUs (Intel Xeon)."]}}